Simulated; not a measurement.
{"material": "amorphous Zr₃₂Ta₂₇Al₂₆Hf₁₅ oxide", "nominal_atomic_percent": {"Al": 8.65, "Hf": 4.99, "O": 66.72, "Ta": 8.99, "Zr": 10.65}, "how_its_cells_were_made": "The learned potential PET-MAD-S 1.6 cooled 6 melts of about 102 atoms (starting temperature 4200 to 4500 K) at 92 to 99 K/ps, with its pressure corrected to DFT's, to 45% of their starting temperature, and then to 300 K in a few ps. VASP, in r²SCAN+rVV10 without spin, then relaxed each glass's atoms and volume at 0 K. Springs kept the hot anions from pairing. So fast a quench leaves more disorder than a real glass has, and the composition may really crystallise or unmix.", "cell": "Number 4 of 6. One cell's values scatter about the glass's.", "atoms_in_the_cell": {"Al": 8, "Hf": 5, "O": 67, "Ta": 10, "Zr": 10}, "structure": {"method": "A learned potential's quench, last relaxed in r²SCAN+rVV10 by our DFT code.", "cubic_cell_side_angstrom": 10.662, "positions_angstrom": {"Al": [[4.02, 6.55, 2.54], [5.45, 5.27, 4.9], [9.81, 2.45, 5.35], [6.73, 2.39, 4.36], [1.53, 2.17, 10.16], [5.35, 7.47, 10.45], [7.44, 4.88, 9.42], [9.17, 2.4, 9.87]], "Hf": [[10.4, 9.92, 9.96], [2.26, 3.99, 1.7], [3.86, 10.19, 10.38], [10.33, 10.04, 5.32], [6.53, 7.11, 7.48]], "O": [[9.04, 0.71, 9.57], [3.66, 10.57, 1.7], [7.25, 3.56, 3.02], [0.93, 0.8, 9.18], [7.55, 0.95, 3.49], [0.18, 9.44, 7.92], [4.16, 9.87, 5.42], [7.96, 5.34, 1.33], [1.93, 3.83, 3.69], [5.15, 1.77, 3.43], [5.79, 3.64, 5.43], [4.2, 3.53, 1.23], [5.29, 6.49, 1.31], [7.12, 0.84, 7.92], [2.53, 6.1, 1.72], [10.64, 7.95, 5.75], [0.34, 4.74, 1.07], [2.83, 1.64, 6.75], [9.11, 8.46, 3.99], [8.1, 2.56, 5.66], [10.61, 7.5, 1.69], [9.09, 2.6, 1.0], [9.73, 2.64, 3.51], [3.19, 1.54, 9.93], [6.12, 4.08, 10.45], [6.02, 9.37, 3.2], [4.8, 7.18, 8.68], [4.08, 4.6, 8.7], [2.72, 7.6, 6.69], [7.64, 0.31, 1.15], [9.17, 5.4, 9.75], [10.33, 0.25, 3.56], [6.95, 6.72, 9.82], [7.78, 7.8, 1.92], [10.3, 0.06, 1.19], [2.22, 6.35, 9.32], [0.39, 5.8, 7.61], [4.53, 5.08, 3.38], [5.2, 2.44, 8.32], [3.95, 7.77, 3.75], [2.72, 4.84, 6.38], [8.47, 10.23, 5.98], [1.4, 8.92, 3.57], [10.65, 1.14, 6.21], [1.66, 9.92, 5.9], [6.91, 5.07, 7.72], [6.7, 8.34, 5.71], [2.39, 0.96, 3.83], [3.64, 8.1, 0.15], [5.93, 1.13, 5.74], [1.64, 9.57, 0.31], [6.72, 6.24, 4.05], [10.64, 3.87, 5.87], [6.48, 9.16, 8.12], [7.98, 3.2, 8.93], [3.12, 9.98, 8.42], [5.73, 9.22, 0.01], [5.49, 0.99, 10.64], [8.58, 7.35, 7.57], [1.65, 6.64, 4.47], [1.48, 2.04, 1.31], [2.3, 3.83, 10.21], [8.56, 8.99, 10.11], [0.0, 7.59, 9.75], [10.16, 5.58, 3.74], [0.07, 3.05, 9.44], [5.0, 6.22, 6.33]], "Ta": [[0.03, 7.41, 3.57], [9.04, 1.09, 2.31], [4.4, 3.11, 9.85], [6.74, 10.22, 6.5], [7.21, 8.02, 3.69], [10.37, 7.55, 7.58], [2.84, 8.51, 5.06], [3.49, 6.1, 7.76], [1.36, 4.83, 5.13], [1.83, 0.28, 7.54]], "Zr": [[9.32, 4.27, 2.31], [5.78, 0.36, 2.1], [1.8, 7.49, 0.33], [1.59, 0.16, 2.23], [0.47, 4.99, 9.52], [7.13, 10.51, 9.75], [8.72, 7.15, 0.26], [6.79, 2.93, 7.23], [6.01, 4.58, 1.8], [3.89, 1.19, 5.04]]}}, "density": {"method": "The volume that VASP's r²SCAN+rVV10 gave after the learned potential's quench.", "known_error": "It was 4% from the measured density (root mean square) in 45 oxide glasses and dense films.", "g_per_cm3": 6.72}, "thermal_conductivity": {"method": "Calculated by the harmonic theory of Allen and Feldman, in r²SCAN+rVV10 without spin, by our plane-wave PAW DFT code. That relaxed the cell's atoms again at its volume, to 0.003 eV/Å, and found its force constants by perturbation theory, at 500 eV and Γ. They were interpolated to 4×4×4 wavevectors, with the long-ranged forces of the Born charges. A mode's diffusivity sums its couplings to the others by the heat flux, and we gave that sum's delta function a Gaussian's standard deviation of 1.2 meV, which is four spacings of the lower half of the modes. The modes have Bose–Einstein statistics, and the structure is frozen at every temperature. Anharmonicity, the long free paths of sound waves, any electrons' heat and a film's interfaces are left out.", "known_error": "It usually reads low, and it failed its check on films. For about 55 bulk oxide glasses at room temperature, it gave a median 0.8 of the measured value, and 0.65 to 1.1 for eight in ten. About a quarter of those were measured as diffusivities, which we multiplied by our own heat capacities. For 19 oxide and nitride films the median was 0.8 too, but that range was 0.5 to 1.6, and it predicted the changes between one laboratory's films no better than assuming none. In–Zn and In–Ga–Zn oxides read 0.45 to 0.75, and no oxide of Hf or Zr could be checked. Other temperatures are nearly unchecked, and the cold values can be much lower still, as Si₃N₄'s was at 100 K.", "cautions": ["Some of these results are doubtful; see the notes after them."], "at_300_k_w_per_m_k": 0.882, "along_x_y_and_z_at_300_k_w_per_m_k": [0.935, 0.851, 0.86], "by_temperature_w_per_m_k": {"100 K": 0.405, "150 K": 0.577, "200 K": 0.71, "250 K": 0.809, "300 K": 0.882, "400 K": 0.977, "500 K": 1.03, "600 K": 1.07}, "notes_on_the_results": {"cautions": ["In this cell, some interpolated modes away from Γ are imaginary, and are left out."]}}, "dielectric_response": {"method": "Perturbation theory in r²SCAN+rVV10 by our DFT code, on a shifted 2×2×2 mesh, with the ions' part from the harmonic modes at Γ. One soft mode can dominate that part in a cell.", "known_error": "These weren't themselves checked against measurements. In 356 oxide cells both constants were a median 2% above those of a method in VASP, whose static constant erred by about 25% against measured oxides. That one was 1.6 to 1.8 times too high for five of nine films with much La or Zr, and only 0.4 to 0.6 of the four highest measured constants, those of Nb₂O₅, SrTa₂O₆, LaLuO₃ and a bismuth borate.", "electronic_dielectric_constant": 4.27, "static_dielectric_constant": 18.6, "mean_born_charges_e": {"Al": 3.12, "Hf": 5.16, "O": -2.4, "Ta": 5.85, "Zr": 5.17}}, "run_times": ["r²SCAN+rVV10 relaxation, perturbation theory with a field and Allen–Feldman sums in our DFT code (100 atoms): 686 s on 16 vCPUs (AMD EPYC)."]}